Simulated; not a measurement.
{"material": "amorphous Ge₃₀Si₁₁Te₅₁S₈", "family": "selector and phase-change alloys", "design": {"base": "Te", "second": "Si", "second_percent": 11, "third": "Ge", "third_percent": 30, "fourth": "S", "fourth_percent": 8}, "nominal_atomic_percent": {"Ge": 30.0, "S": 8.0, "Si": 11.0, "Te": 51.0}, "method": "One cell of this glass, which learned potentials quenched from the melt and DFT then relaxed. One cell's values scatter about the glass's. The melts were cooled under a load, which was chosen to bring six trial glasses near their measured densities. So fast a quench leaves more disorder than a real glass has, and the composition may really crystallise or unmix. VASP then calculated the cells in r²SCAN+rVV10 at one k-point, without spin. A cell counts as relaxed if no force is over 0.15 eV/Å. A learned potential proposes how the ions follow a strain or a field, and directions in which it slides are pinned. That can leave one cell's modulus a fifth too high. The moduli are Voigt's averages, an upper bound. Neighbours are counted within 0.4 Å of the sum of their covalent radii but not across four-membered rings, and their means are over the atoms. The mean bond length averages each kind of bond's median. The formation energy is from the elements' crystals and molecules, whose runs had their own cutoff and k-meshes, with no correction. The electrons' responses are plain r²SCAN's. The spectrum is of independent electrons on a finer mesh, with the empty bands raised by HSE06's shift. Tauc's line is fitted where α is 100,000 to 400,000 per cm. The index is at 1550 nm, from that spectrum alone. The index leaves out the defects' absorption, below the Tauc gap or under 0.25 eV in r²SCAN. A nearly gapless cell's index can be a fifth from the others'.", "check_against_measurements": {"summary": "Against measurements on chalcogenide films and glasses, this method's mean error, and its root-mean-square error in a change, were: density 3% low and 4% (32 cases, and 1 with no value); Young's modulus 14% low and 20% (32 cases); index 7% high and 11% (18 cases); dielectric constant κ 4% high and 24% (8 cases, and 2 with no value); Tauc gap 22% low and 29% (27 cases). Over amorphous materials of all sorts, they were 1% high and 2% for 50 bond lengths, and 1% high and 13% for 53 coordination numbers. Between like materials the Tauc gap did no better than predicting no change. There were too few cases to judge dielectric constant κ. No formation energy or thermal conductivity was compared.", "properties": {"density": {"bar": "met", "least_change_taken_as_resolved": "10%"}, "Young's modulus": {"bar": "missed, with an error in a change of 20%, against a bar of 13% and 44% for predicting no change", "least_change_taken_as_resolved": "22%"}, "refractive index": {"bar": "missed, with an error in a change of 11%, against a bar of 3.5% and 22% for predicting no change", "least_change_taken_as_resolved": "13%"}, "mean bond length": {"bar": "missed, with an error in a change of 2.7% among films, against a bar of 2% and 22% for predicting no change", "least_change_taken_as_resolved": "4%"}, "mean coordination number": {"bar": "missed, with an error in a change of 13% (15% among films), against a bar of 10% and 69% for predicting no change", "least_change_taken_as_resolved": "17%"}}, "failed": {"Tauc gap, between like materials": "an error in a change of 29%, against a bar of 9% and 24% for predicting no change"}}, "atoms_in_the_cell": {"Ge": 30, "S": 8, "Si": 11, "Te": 51}, "density_g_per_cm3": 4.676, "youngs_modulus_gpa": 17.598, "mean_coordination": 2.88, "mean_bond_length_angstrom": 2.599, "formation_energy_ev_per_atom": -0.017, "refractive_index": 3.897, "tauc_gap_ev": 0.579, "bulk_modulus_gpa": 14.072, "shear_modulus_gpa": 6.813, "hse06_gap_between_levels_at_gamma_ev": 0.584, "failures": ["It gave no response to a field. Its ε∞ was very uneven or far too large, as a level in the gap can make it, and is left out."], "structure_from_the_learned_potential": {"cubic_cell_side_angstrom": 14.73, "positions_angstrom": {"Ge": [[13.575, 2.639, 4.31], [1.617, 6.444, 0.925], [3.03, 4.963, 8.178], [10.407, 3.196, 5.913], [14.414, 6.239, 8.997], [13.75, 8.903, 12.374], [12.957, 3.881, 8.157], [5.432, 6.263, 14.137], [1.553, 14.559, 0.097], [2.592, 5.062, 10.662], [11.338, 12.13, 5.552], [10.81, 2.096, 12.238], [5.02, 11.049, 3.428], [11.136, 14.364, 12.262], [13.585, 10.369, 7.476], [12.813, 12.187, 1.163], [10.277, 5.937, 10.359], [3.811, 3.761, 2.695], [7.753, 12.01, 5.626], [14.357, 12.892, 12.195], [1.107, 1.606, 11.448], [8.14, 12.062, 12.148], [5.79, 12.759, 14.389], [9.886, 9.872, 2.286], [3.102, 13.775, 1.984], [10.297, 3.007, 3.449], [2.433, 9.138, 7.62], [12.024, 13.012, 8.921], [1.826, 6.354, 4.966], [7.938, 4.795, 1.525]], "S": [[5.079, 8.131, 10.344], [4.924, 3.634, 8.231], [5.131, 0.338, 9.577], [12.429, 3.164, 13.477], [2.961, 12.247, 8.725], [6.109, 5.286, 12.176], [1.683, 8.463, 2.165], [4.106, 14.188, 6.365]], "Si": [[6.765, 7.008, 11.115], [11.116, 3.008, 0.399], [3.34, 7.268, 11.286], [7.034, 3.278, 4.692], [13.063, 8.715, 1.015], [4.063, 2.176, 9.457], [8.264, 7.983, 12.632], [0.373, 9.795, 1.198], [4.096, 12.094, 6.871], [1.527, 3.007, 2.382], [3.519, 14.273, 8.403]], "Te": [[1.04, 10.443, 13.561], [13.73, 12.866, 6.463], [3.987, 7.024, 6.921], [1.356, 8.398, 10.21], [10.026, 6.235, 12.914], [0.137, 4.726, 11.271], [8.073, 6.5, 9.047], [12.164, 7.614, 9.682], [0.182, 8.441, 6.297], [10.68, 3.387, 9.868], [13.742, 6.783, 14.306], [8.061, 2.56, 6.865], [9.5, 13.842, 6.283], [11.369, 5.459, 6.641], [4.007, 11.255, 1.0], [4.687, 2.426, 4.71], [9.129, 13.865, 10.543], [10.89, 5.053, 1.894], [6.311, 11.224, 7.664], [5.265, 3.806, 0.502], [13.585, 14.336, 14.555], [8.927, 2.36, 14.08], [4.945, 0.364, 0.42], [2.909, 10.862, 5.029], [1.356, 4.09, 6.389], [1.262, 2.477, 14.664], [6.119, 8.73, 3.835], [12.204, 1.488, 6.762], [0.155, 11.774, 2.705], [13.186, 0.209, 10.517], [3.838, 6.261, 3.083], [3.406, 7.912, 13.716], [11.958, 1.363, 2.261], [0.031, 4.959, 2.937], [3.649, 2.909, 11.81], [13.666, 11.119, 10.025], [8.631, 9.595, 4.784], [9.382, 9.905, 11.417], [5.544, 11.976, 11.922], [8.358, 12.522, 14.721], [6.49, 13.156, 3.683], [7.67, 5.632, 4.174], [10.787, 12.427, 2.892], [2.199, 13.9, 12.296], [11.053, 9.894, 6.942], [7.999, 2.05, 2.683], [0.999, 1.051, 3.862], [7.325, 7.944, 0.276], [11.985, 8.441, 3.244], [11.796, 10.312, 14.197], [1.702, 1.316, 8.689]]}}, "structure_relaxed_by_dft": {"cubic_cell_side_angstrom": 14.867, "positions_angstrom": {"Ge": [[13.676, 2.643, 4.106], [1.647, 6.633, 1.09], [3.337, 5.064, 8.329], [10.504, 3.202, 5.765], [14.561, 6.025, 8.894], [13.658, 8.823, 12.616], [12.709, 4.129, 8.221], [5.488, 6.327, 14.3], [1.469, 0.036, 0.032], [2.777, 5.156, 10.783], [11.421, 12.084, 5.739], [11.048, 2.063, 12.24], [4.91, 11.247, 3.405], [11.409, 14.452, 12.244], [13.722, 10.351, 7.627], [12.521, 12.517, 0.914], [10.308, 5.944, 10.521], [3.897, 3.912, 2.669], [7.759, 11.953, 5.72], [14.641, 12.995, 12.257], [1.18, 1.579, 11.511], [8.138, 12.282, 12.486], [5.736, 13.052, 14.744], [9.989, 9.904, 2.622], [2.647, 13.818, 2.059], [10.515, 2.904, 3.289], [2.615, 9.221, 7.809], [12.261, 12.921, 8.991], [2.171, 6.53, 5.225], [8.098, 4.732, 1.425]], "S": [[5.193, 8.28, 10.574], [5.128, 3.593, 8.365], [5.161, 0.294, 9.65], [12.561, 3.345, 13.408], [2.912, 12.396, 8.729], [6.164, 5.359, 12.324], [1.651, 8.713, 2.207], [4.202, 14.332, 6.429]], "Si": [[6.847, 7.085, 11.287], [11.311, 3.064, 0.223], [3.443, 7.385, 11.429], [7.138, 3.33, 4.555], [13.111, 8.739, 1.121], [4.161, 2.162, 9.543], [8.316, 8.128, 12.774], [0.236, 9.914, 1.181], [4.028, 12.216, 6.866], [1.636, 3.093, 2.409], [3.557, 14.404, 8.443]], "Te": [[0.893, 10.357, 13.608], [13.825, 12.893, 6.598], [4.313, 7.128, 7.074], [1.498, 8.399, 10.232], [10.113, 6.386, 13.069], [0.283, 4.698, 11.221], [8.132, 6.555, 9.198], [12.252, 7.365, 9.55], [0.378, 8.529, 6.444], [10.577, 3.385, 9.926], [13.892, 6.769, 14.621], [8.163, 2.51, 6.679], [9.509, 13.617, 6.728], [11.185, 5.557, 6.576], [3.894, 11.446, 0.955], [4.777, 2.539, 4.67], [9.128, 14.073, 10.859], [11.078, 5.041, 1.828], [6.166, 11.176, 7.664], [5.379, 3.833, 0.46], [13.768, 14.667, 14.363], [9.131, 2.301, 14.037], [4.949, 0.363, 1.002], [2.762, 11.157, 4.974], [1.618, 4.232, 6.584], [1.335, 2.724, 14.805], [6.052, 9.017, 3.658], [12.386, 1.749, 6.871], [14.762, 12.052, 2.449], [13.398, 0.093, 10.415], [3.999, 6.41, 3.129], [3.387, 7.944, 13.892], [12.171, 1.292, 1.934], [0.16, 4.979, 3.224], [3.712, 2.899, 11.896], [13.935, 11.087, 10.208], [8.797, 9.566, 5.105], [9.189, 10.127, 11.469], [5.552, 12.445, 12.219], [8.269, 12.548, 0.237], [6.551, 13.245, 3.78], [7.737, 5.681, 4.016], [10.822, 12.471, 3.205], [2.357, 14.076, 12.476], [11.138, 9.776, 6.996], [8.114, 2.079, 2.529], [1.063, 1.104, 3.846], [7.317, 8.143, 0.264], [12.151, 8.422, 3.402], [11.756, 10.097, 14.322], [1.795, 1.368, 8.733]]}}, "run_times": ["melt and quench on a learned NEP in LAMMPS, and an anneal on PET-MAD-S 1.6, 6 runs (100 atoms): 842 to 1,146 s each on 4 vCPUs (AMD EPYC, Intel Xeon).", "r²SCAN+rVV10 relaxation in VASP, 6 runs (100 atoms): 516 to 2,302 s each on 16 vCPUs (AMD EPYC, Intel Xeon).", "r²SCAN response to a field in VASP, 4 runs (100 atoms): 3,343 to 5,955 s each on 16 vCPUs (AMD EPYC).", "r²SCAN+rVV10 force constants in VASP, 4 runs (100 atoms): 552 to 932 s each on 16 vCPUs (AMD EPYC, Intel Xeon).", "r²SCAN+rVV10 elastic constants in VASP, 6 runs (100 atoms): 986 to 2,489 s each on 16 vCPUs (AMD EPYC, Intel Xeon).", "HSE06 levels in VASP, 4 runs (100 atoms): 157 to 200 s each on 16 vCPUs (AMD EPYC, Intel Xeon).", "r²SCAN optical spectrum in VASP, 4 runs (100 atoms): 597 to 982 s each on 16 vCPUs (AMD EPYC, Intel Xeon)."]}